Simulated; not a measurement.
{"formula": "VSbSe", "space_group": "C2/m", "property": "relaxed structure and formation energy", "method": {"name": "r²SCAN+rVV10", "program": "dft", "known_error": "On layered crystals in our tests, it missed measured formation enthalpies by 0.08 eV per atom and volumes by 1.9% on average. Its competing phases and elements may have used any of our builds. Put on one zero, their energies agreed within 0.13 meV per atom in nine of ten, but about one magnetic run in fifty ended in another state."}, "notes": ["A learned potential took the relaxation's first steps, and DFT finished it. No distortion of lower symmetry was looked for, except any that an order of spins or orbitals brings, so the crystal may be unstable against one.", "The values with spin–orbit coupling rest on a further run, with no atom moved and the spins started along c. All the others leave it out.", "The hull is built from a list of measured and predicted phases of these elements, in the same method. Most of those were relaxed by a learned potential and then loosely by DFT, which in a few left the potential's cell as it was.", "In our tests the cohesive energies of 22 transition metals missed by 0.4 eV per atom on average, and a compound carries its elements' errors in proportion.", "The states at the Fermi level are averaged over about 0.1 eV.", "The formation energy is relative to bcc V, rhombohedral Sb and trigonal Se.", "Our list of phases has no other structure of this formula, so none was compared.", "r²SCAN+rVV10 can give a metal moments that are too large, or that the real one lacks, and can choose the wrong order."], "values": {"formation_energy_eV_per_atom": -0.499, "energy_above_hull_meV_per_atom": 211, "cohesive_energy_eV_per_atom": 3.98, "band_gap_eV": 0.0, "states_at_fermi_level_per_eV_per_atom": 0.38, "unenhanced_sommerfeld_coefficient_mJ_per_K2_per_mol_of_atoms": 0.9, "density_g_per_cm3": 5.93, "volume_Å3_per_atom": 23.49, "magnetic_order": "antiferromagnetic", "kind_of_order_is_decided_in_this_method": true, "net_moment_μB_per_formula_unit": 0.0, "formation_energy_with_spin_orbit_eV_per_atom": -0.498, "band_gap_with_spin_orbit_eV": 0.0, "states_at_fermi_level_with_spin_orbit_per_eV_per_atom": 0.4, "dimensions_of_bonding": 2, "is_polar": false, "nearest_neighbours_Å": {"V–Se": 2.43, "V–Sb": 2.8}, "neighbours": {"V": "3 Se (1 at 2.43 and 2 at 2.45 Å), 3 Sb (2 at 2.80 and 1 at 2.83 Å) and 2 V at 3.03 Å", "Sb": "3 V (2 at 2.80 and 1 at 2.83 Å) and 2 Sb at 3.04 Å", "Se": "3 V (1 at 2.43 and 2 at 2.45 Å) [distorted SeV₃ trigonal pyramid]"}, "lowest_mixture_of_other_formulas": [{"formula": "VSe", "space_group": "P6_3/mmc", "share_of_atoms": 0.667, "formation_energy_eV_per_atom": -1.064, "structure_is_from": "the Materials Project"}, {"formula": "Sb", "share_of_atoms": 0.333}], "energy_above_that_mixture_meV_per_atom": 211}, "structure": {"cell": {"a": 14.405, "b": 3.371, "c": 6.92, "beta": 122.98}, "sites": [["V", "4i", 0.2396, 0, 0.3075], ["Sb", "4i", 0.1507, 0, 0.8289], ["Se", "4i", 0.3886, 0, 0.7124]], "relaxed_in": "r²SCAN+rVV10", "before_relaxation": {"source": "a calculated one from the Alexandria database", "space_group": "C2/m", "cell": {"a": 14.111, "b": 3.326, "c": 6.736, "beta": 116.98}, "sites": [["V", "4i", 0.2372, 0, 0.3171], ["Sb", "4i", 0.1531, 0, 0.8469], ["Se", "4i", 0.39, 0, 0.6887]]}}, "notes_on_the_results": {"notes": ["Through its 3 Se, V shares edges with 2 V, and corners with 2 V (V–Se–V 87°). That count leaves out Sb.", "The strongest bonds, judged by their lengths, form layers, and the shortest contact between those is Se–Se at 3.50 Å."]}, "run_times": {"relaxation_and_ground_state": ["The learned potential PET-OMat, first guess at the structure, which DFT may not use (6 atoms): 12 s on 4 vCPUs (AMD EPYC).", "r²SCAN+rVV10 single point, 2 runs (6 atoms): 11 s (64 k-points, spin-polarised) and 12 s (384 k-points, light settings) on 4 vCPUs (AMD EPYC).", "r²SCAN+rVV10 single point, 15 runs (spin-polarised, light settings): from 9 s (6 atoms, 384 k-points) to 19 s (12 atoms, 200 k-points) on 16 vCPUs (AMD EPYC), summing to 3.1 min.", "r²SCAN+rVV10 relaxation, 6 runs (spin-polarised): from 11 s (6 atoms, 288 k-points, 2 steps) to 50 s (12 atoms, 400 k-points, 4 steps) on 16 vCPUs (AMD EPYC), summing to 3.1 min.", "r²SCAN+rVV10 single point with band energies (12 atoms, 400 k-points, bands at 232 k-points, spin-polarised): 52 s on 16 vCPUs (AMD EPYC).", "r²SCAN+rVV10 single point with density of states (12 atoms, 100 k-points, 800-point k-mesh for the density of states, spin-polarised): 37 s on 16 vCPUs (AMD EPYC).", "r²SCAN+rVV10+SOC single point with density of states (12 atoms, 100 k-points, 800-point k-mesh for the density of states): 2.0 min on 16 vCPUs (AMD EPYC).", "Together these used 2.6 vCPU-hours."]}}